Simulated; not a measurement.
{"material": "amorphous SiO₂/largely crystalline HfO₂ with an oxide layer of Rb", "family": "dipole layers between amorphous silica and largely crystalline hafnia", "design": {"dopant": "Rb", "codopant": null, "share": 50}, "added_cations_1e14_per_cm2": {"Rb": 7.26}, "method": "Learned potentials made this structure. NEP89 quenched the two films, and PET-MAD relaxed them, and then, with every mass set to 25 u, melted the middle of the stack at 5000 K, held it at 3200 K for 4.5 ps, cooled it to 1400 K in 9 ps and then to 100 K, and relaxed it. r²SCAN at 500 eV (PAW, Γ point, dipole correction) then relaxed it for up to 12 steps, towards 0.12 eV/Å. Atoms tagged 0 stayed where the potentials put them, and those tagged 2 moved as one body. The undoped stacks' and crystalline oxides' values were calculated beforehand in the DFT code, with the same PAW files. A threshold shift is the vacuum step of a blank, which is the same stack with a layer of HfO₂, less this stack's.", "check_against_measurements": "This method missed its check: for six elements, differences between mean shifts were 0.32 V off, where 0.25 was allowed and predicting no change gives 0.44. That supports a large change's direction, and not its size. The other quantities are unchecked. No measured shift was compared for Rb.", "limits": "There is no silicon channel, gate metal or fixed charge, and the layer was put at the interface by hand. The potentials have no explicit long-range electrostatics. PET-MAD's energies favour large dipoles more than r²SCAN's do, so it probably exaggerates differences between layers. The slab's free faces can set its gap. The melt's height is fixed by an assumed volume for each oxide, which the added thickness mostly repeats.", "note": "This is one small glass. Its step scatters from glass to glass by 0.6 to 1.2 V, depending on the layer, so only the mean of many is a prediction. A state's shares are as the DFT code divides it among the atoms, and another division would give other shares.", "zero_of_the_shifts": "The blank only adds HfO₂ to HfO₂, which should shift nothing, yet its vacuum step lies 0.26 ± 0.05 V from that of the stack with no layer, for an unknown cause. So the zero of these shifts is unsure by about that much, and those from the blank were mostly more negative than the measured ones.", "threshold_shift_of_all_cells_V": {"mean": -2.166, "standard_error": 0.126, "cells": 112, "mean_from_the_stack_with_no_layer": -1.906}, "r2SCAN": {"vacuum_step_hafnia_less_silica_eV": 0.662, "slab_gap_eV": 3.442, "highest_filled_state_shares": {"O": 0.96, "Si": 0.0, "Hf": 0.04, "Rb": 0.0}, "lowest_empty_state_shares": {"O": 0.65, "Si": 0.22, "Hf": 0.02, "Rb": 0.11}, "threshold_shift_V": -2.206, "largest_force_left_eV_per_angstrom": 0.112, "dopants": {"Rb": {"effective_coordination_number": 5.56, "oxygen_bond_angstrom": 2.888, "share_of_its_oxygens_on_Si": 0.41, "share_of_its_oxygens_on_Hf": 0.65}}, "Si_O_Si_bridges": 46, "oxygens_on_one_Si": 4, "O_O_bonds": 0}, "structure_from_the_learned_potentials": {"cell_angstrom": [10.5, 10.5, 29.0], "elements": "O Si Si Si O O O Si O O O O O O O Si O O Si Si O O Si O O Si O O Si O Si O Si O Si O O O Si O O O O O Si Si O O O Si O O O O Si O O Si O O O O O Si O Si O Si Si Si O O O O O Hf O Hf O O Hf Hf Hf Hf Hf O O O Hf O O O O Hf O Hf O O O O O O O O O O O O O Hf O Hf Hf O Hf Hf O O O O Hf Hf O O O Hf O O Hf O Hf Hf Hf O O O Hf O O O O Hf O O Rb Rb O Rb Rb O O Rb O Rb Rb Rb", "tags": "111010100110101011000100100011101000011111101111011010101000010100111010111121111111212121222221221212221222122122211111211122211122221122122121111111111111", "positions_angstrom": [[0.166, 10.092, 11.888], [5.737, 9.106, 10.019], [2.977, 7.691, 9.784], [6.634, 8.382, 7.295], [7.77, 2.086, 12.292], [3.826, 2.789, 8.61], [6.306, 8.244, 11.242], [9.465, 2.589, 8.063], [0.504, 2.255, 7.599], [8.216, 4.564, 13.945], [1.54, 8.47, 9.664], [0.215, 10.23, 7.556], [4.303, 8.499, 9.505], [9.564, 5.928, 5.875], [5.337, 0.069, 10.615], [0.152, 10.073, 5.921], [5.908, 3.886, 13.078], [6.705, 2.566, 10.056], [8.408, 1.641, 5.626], [4.251, 2.934, 7.07], [5.741, 6.997, 7.297], [5.227, 1.295, 12.979], [5.97, 5.375, 7.218], [7.142, 5.053, 6.154], [7.386, 4.87, 11.223], [5.689, 0.572, 5.888], [8.088, 7.968, 6.752], [10.138, 7.206, 8.186], [1.38, 0.695, 11.446], [2.854, 6.774, 11.199], [6.4, 4.181, 10.127], [8.391, 1.663, 7.261], [3.685, 3.372, 10.086], [6.766, 9.087, 8.737], [2.854, 0.858, 5.934], [1.548, 0.157, 5.262], [4.211, 0.313, 5.218], [1.317, 0.851, 9.798], [0.147, 7.575, 9.638], [6.866, 6.587, 13.132], [4.836, 4.418, 10.517], [8.298, 0.188, 10.711], [2.702, 6.317, 8.872], [4.683, 4.481, 6.771], [9.192, 9.525, 11.447], [6.778, 8.21, 12.824], [5.915, 8.877, 13.946], [9.221, 2.368, 9.689], [3.076, 2.492, 6.009], [6.484, 2.342, 13.325], [0.472, 6.122, 10.382], [6.43, 4.784, 8.654], [9.463, 8.315, 10.418], [9.149, 4.119, 7.666], [7.132, 5.018, 12.857], [2.651, 0.53, 7.544], [2.915, 10.475, 11.872], [9.586, 7.378, 6.652], [9.504, 0.503, 5.227], [8.792, 3.213, 5.227], [6.974, 1.133, 5.037], [3.773, 2.174, 11.112], [6.045, 9.573, 6.382], [4.342, 0.787, 11.665], [5.433, 1.809, 6.925], [8.686, 4.574, 6.172], [1.169, 1.966, 12.326], [8.021, 1.8, 10.669], [2.03, 5.674, 10.239], [1.196, 0.878, 8.178], [8.354, 8.894, 12.717], [10.424, 8.464, 5.755], [8.508, 2.337, 20.263], [9.896, 3.51, 15.906], [1.339, 1.435, 15.956], [10.024, 8.707, 19.76], [10.196, 1.263, 22.147], [3.272, 1.495, 19.847], [7.507, 2.865, 17.808], [1.979, 4.871, 16.141], [7.941, 6.39, 18.635], [10.284, 3.558, 19.823], [8.592, 0.978, 18.676], [6.832, 3.605, 19.678], [6.696, 5.042, 23.536], [2.695, 2.099, 18.04], [4.948, 8.994, 23.9], [4.547, 10.376, 19.582], [4.948, 7.626, 22.43], [7.87, 5.645, 16.71], [3.192, 3.791, 21.95], [6.696, 6.509, 22.141], [10.2, 3.791, 21.953], [10.196, 5.04, 23.539], [3.194, 1.262, 22.145], [8.017, 3.83, 15.986], [4.943, 3.744, 23.901], [1.449, 8.99, 23.902], [8.464, 10.121, 20.109], [10.195, 6.51, 22.146], [8.629, 4.79, 19.737], [1.448, 3.743, 23.913], [1.445, 0.933, 23.963], [8.446, 0.937, 23.961], [2.836, 9.597, 17.442], [8.442, 6.188, 23.96], [6.703, 3.789, 21.953], [4.947, 0.935, 23.954], [2.794, 7.156, 18.153], [4.947, 2.376, 22.429], [6.704, 9.039, 21.947], [1.402, 0.36, 17.662], [1.446, 7.625, 22.427], [1.445, 6.187, 23.96], [8.447, 7.627, 22.428], [1.125, 3.266, 16.907], [5.022, 2.595, 20.215], [1.365, 7.927, 20.29], [9.925, 7.217, 18.277], [1.866, 10.493, 19.682], [10.196, 10.287, 23.533], [3.122, 8.742, 19.462], [10.372, 2.136, 18.314], [6.832, 8.027, 18.236], [3.198, 6.511, 22.145], [6.698, 10.29, 23.532], [10.198, 9.039, 21.946], [6.885, 0.188, 18.203], [6.454, 9.309, 19.706], [8.406, 7.615, 20.328], [1.445, 2.378, 22.436], [8.448, 2.38, 22.434], [3.195, 10.286, 23.532], [8.451, 3.745, 23.911], [6.955, 2.268, 14.862], [0.803, 7.514, 15.693], [3.195, 5.039, 23.537], [6.7, 1.261, 22.142], [4.872, 7.921, 20.248], [4.948, 6.187, 23.963], [8.45, 8.993, 23.903], [1.168, 6.51, 17.268], [3.195, 9.038, 21.945], [1.54, 2.625, 20.406], [9.815, 1.306, 14.135], [3.506, 5.096, 19.688], [2.266, 4.113, 10.42], [5.049, 6.91, 16.483], [2.698, 9.084, 14.455], [6.204, 5.27, 18.961], [0.732, 4.658, 18.449], [0.123, 5.827, 13.66], [10.047, 10.014, 18.052], [2.977, 3.494, 13.626], [5.021, 0.781, 16.477], [8.633, 8.537, 15.914]]}, "structure_after_r2SCAN": {"cell_angstrom": [10.5, 10.5, 29.0], "elements": "O Si Si Si O O O Si O O O O O O O Si O O Si Si O O Si O O Si O O Si O Si O Si O Si O O O Si O O O O O Si Si O O O Si O O O O Si O O Si O O O O O Si O Si O Si Si Si O O O O O Hf O Hf O O Hf Hf Hf Hf Hf O O O Hf O O O O Hf O Hf O O O O O O O O O O O O O Hf O Hf Hf O Hf Hf O O O O Hf Hf O O O Hf O O Hf O Hf Hf Hf O O O Hf O O O O Hf O O Rb Rb O Rb Rb O O Rb O Rb Rb Rb", "tags": "111010100110101011000100100011101000011111101111011010101000010100111010111121111111212121222221221212221222122122211111211122211122221122122121111111111111", "positions_angstrom": [[0.175, 10.036, 11.814], [5.735, 9.045, 10.006], [2.984, 7.661, 9.741], [6.634, 8.382, 7.295], [7.835, 1.998, 12.199], [3.826, 2.789, 8.61], [6.298, 8.105, 11.166], [9.465, 2.589, 8.063], [0.504, 2.255, 7.599], [8.4, 4.441, 13.746], [1.543, 8.43, 9.634], [0.215, 10.23, 7.556], [4.296, 8.486, 9.452], [9.564, 5.928, 5.875], [5.371, -0.006, 10.628], [0.152, 10.073, 5.921], [6.022, 3.837, 13.024], [6.735, 2.515, 9.981], [8.408, 1.641, 5.626], [4.251, 2.934, 7.07], [5.741, 6.997, 7.297], [5.288, 1.264, 12.927], [5.97, 5.375, 7.218], [7.142, 5.053, 6.154], [7.45, 4.83, 11.14], [5.689, 0.572, 5.888], [8.088, 7.968, 6.752], [10.138, 7.206, 8.186], [1.389, 0.654, 11.43], [2.888, 6.752, 11.155], [6.432, 4.128, 10.102], [8.391, 1.663, 7.261], [3.713, 3.332, 10.101], [6.766, 9.087, 8.737], [2.854, 0.858, 5.934], [1.548, 0.157, 5.262], [4.211, 0.313, 5.218], [1.336, 0.822, 9.781], [0.158, 7.526, 9.641], [6.984, 6.523, 13.088], [4.876, 4.354, 10.536], [8.341, 0.132, 10.571], [2.732, 6.279, 8.837], [4.683, 4.481, 6.771], [9.194, 9.489, 11.382], [6.795, 8.132, 12.744], [5.853, 8.786, 13.803], [9.258, 2.362, 9.671], [3.076, 2.492, 6.009], [6.581, 2.284, 13.245], [0.507, 6.064, 10.339], [6.43, 4.784, 8.654], [9.459, 8.227, 10.42], [9.149, 4.119, 7.666], [7.256, 4.958, 12.779], [2.651, 0.53, 7.544], [2.926, 10.437, 11.851], [9.586, 7.378, 6.652], [9.504, 0.503, 5.227], [8.792, 3.213, 5.227], [6.974, 1.133, 5.037], [3.798, 2.094, 11.062], [6.045, 9.573, 6.382], [4.366, 0.727, 11.656], [5.433, 1.809, 6.925], [8.686, 4.574, 6.172], [1.145, 1.934, 12.278], [8.051, 1.74, 10.596], [2.068, 5.635, 10.211], [1.196, 0.878, 8.178], [8.314, 8.911, 12.638], [10.424, 8.464, 5.755], [8.87, 2.069, 19.921], [10.214, 3.294, 15.591], [1.663, 1.197, 15.602], [10.395, 8.45, 19.41], [10.565, 0.997, 21.79], [3.638, 1.234, 19.496], [7.897, 2.609, 17.513], [2.329, 4.585, 15.837], [8.282, 6.133, 18.367], [10.632, 3.283, 19.496], [8.95, 0.7, 18.343], [7.187, 3.34, 19.372], [7.065, 4.776, 23.178], [3.05, 1.842, 17.685], [5.316, 8.728, 23.543], [4.898, 10.107, 19.2], [5.316, 7.36, 22.072], [8.236, 5.445, 16.427], [3.56, 3.526, 21.592], [7.064, 6.244, 21.784], [10.568, 3.526, 21.596], [10.564, 4.775, 23.181], [3.563, 0.997, 21.787], [8.336, 3.627, 15.779], [5.312, 3.479, 23.543], [1.817, 8.725, 23.544], [8.83, 9.859, 19.767], [10.564, 6.245, 21.788], [8.986, 4.529, 19.42], [1.817, 3.478, 23.555], [1.814, 0.668, 23.605], [8.814, 0.671, 23.604], [3.152, 9.322, 17.06], [8.811, 5.923, 23.602], [7.072, 3.524, 21.595], [5.316, 0.669, 23.597], [3.147, 6.891, 17.766], [5.315, 2.11, 22.072], [7.072, 8.773, 21.589], [1.755, 0.104, 17.317], [1.814, 7.36, 22.07], [1.814, 5.922, 23.602], [8.815, 7.362, 22.07], [1.459, 2.99, 16.609], [5.388, 2.324, 19.85], [1.733, 7.654, 19.921], [10.273, 6.952, 17.954], [2.23, 10.227, 19.312], [10.565, 10.022, 23.176], [3.479, 8.467, 19.102], [10.719, 1.871, 17.968], [7.17, 7.762, 17.902], [3.566, 6.246, 21.788], [7.067, 10.025, 23.174], [10.567, 8.774, 21.588], [7.245, -0.069, 17.856], [6.804, 9.049, 19.357], [8.767, 7.37, 19.982], [1.814, 2.113, 22.079], [8.817, 2.114, 22.077], [3.564, 10.021, 23.174], [8.82, 3.48, 23.554], [7.117, 2.153, 14.739], [1.062, 7.127, 15.34], [3.564, 4.774, 23.179], [7.068, 0.996, 21.785], [5.225, 7.654, 19.881], [5.316, 5.922, 23.605], [8.818, 8.728, 23.546], [1.498, 6.215, 16.959], [3.564, 8.773, 21.587], [1.896, 2.35, 20.04], [9.886, 0.958, 14.137], [3.869, 4.839, 19.331], [2.305, 4.082, 10.431], [5.405, 6.541, 16.182], [2.95, 8.689, 14.217], [6.552, 4.988, 18.621], [1.075, 4.402, 18.129], [0.453, 5.246, 13.475], [10.404, 9.747, 17.689], [3.173, 3.168, 13.64], [5.352, 0.345, 16.1], [8.99, 8.14, 15.628]]}, "run_times": ["melt and quench of 2 cells with the learned potential PET-MAD, 64 runs (156 atoms): 2,021 to 5,232 s each on 4 vCPUs (AMD EPYC, Intel Xeon).", "r²SCAN relaxation, 121 runs (156 atoms): 140 to 1,164 s each on 16 vCPUs (AMD EPYC, Intel Xeon).", "HSE06 single point, 4 runs (156 atoms): 389 to 1,005 s each on 16 vCPUs (AMD EPYC, Intel Xeon)."]}